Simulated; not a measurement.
{"formula": "K2NiVS4", "space_group": "Fddd", "property": "magnetic ordering temperature, exchange couplings and magnons", "method": {"name": "r²SCAN fit to collinear orders' energies, with a classical Monte Carlo", "program": "The DFT code and UppASD 6.0.2", "known_error": "On insulators in our tests, it came within a quarter of the measured ordering temperature for 8 of 17, and was mostly too high."}, "notes": ["These values belong to the calculated collinear order, which may well not be the real one, and another order would have others.", "The couplings are from the energies of collinear orders, with the relaxed crystal held. 11 runs were made, in cells of up to 32 atoms. The k-meshes have 30 to 81 points. The order's distortion, which is averaged out of the structure, is left out of these runs too. It lowers the calculated order, so the model can understate that order's stability and its ordering temperature.", "The model leaves out anisotropy, which can hold a collinear order against a small gain.", "The Curie–Weiss temperature is much rougher than an ordering temperature, and can have the wrong sign where couplings compete.", "A coupling's neighbours are the number of such pairs that an atom of its first site has, on average.", "With the same couplings, quantum spins S would have mean-field and Curie–Weiss temperatures (S + 1)/S times as large as these classical ones.", "For Cr, Mn, Fe and Ni, r²SCAN's couplings are about 1.2 to 2.2 times too strong (judging by Alaei et al., arXiv:2504.15764). Classical spins order too low, which partly hides that in the temperature.", "The remaining notes are on the crystal's structure and ground state.", "r²SCAN's large moments can open a gap in a chalcogenide or pnictide of Fe, Co or Ni that is really a metal, as FeSe is, though a real gap may also be over twice as wide.", "r²SCAN can choose the wrong magnetic order, or give one to a crystal that really has none."], "caution": "Some of these results are doubtful; see the notes after them.", "values": {"curie_temperature_K": null, "mean_field_temperature_K": null, "curie_weiss_temperature_K": -0.67, "model_keeps_the_order": false, "magnon_bandwidth_meV": null, "mean_spins_with_what_they_induce_μB": {"Ni": 1.0}, "chief_couplings": [{"pair": "Ni–Ni", "distance_Å": 5.37, "neighbours": 2, "J_meV": -0.83}, {"pair": "Ni–Ni", "distance_Å": 6.69, "neighbours": 4, "J_meV": 0.04}, {"pair": "Ni–Ni", "distance_Å": 6.96, "neighbours": 4, "J_meV": 0.3}, {"pair": "Ni–Ni", "distance_Å": 7.69, "neighbours": 4, "J_meV": 0.03}]}, "structure": {"origin_choice": 2, "cell": {"a": 5.375, "b": 12.843, "c": 22.831}, "sites": [["K", "16g", 0.125, 0.125, 0.4466], ["Ni", "8a", 0.125, 0.125, 0.125], ["V", "8b", 0.125, 0.125, 0.625], ["S", "32h", 0.114, 0.2786, 0.9291]], "relaxed_in": "r²SCAN", "starting_structure": "a guess, made by putting other elements into another crystal's structure, and relaxing or resizing it with learned potentials"}, "ground_state": {"method": "r²SCAN", "program": "dft", "energy_above_hull_meV_per_atom": 0, "magnetic_order": "ferromagnetic", "kind_of_order_is_decided_in_this_method": false}, "notes_on_the_results": {"notes": ["They are fitted to E = −Σ J e·e over pairs of unit vectors, so a positive J favours parallel spins. There are 4 couplings, out to 7.7 Å, which take in those of longer bonds. The fit misses the energies by 0.00 meV per spin, where those energies span 2.3 meV per spin. One of the orders lies 0.92 meV per spin below the calculated order.", "All of one atom's couplings add up to: Ni −0.17 meV.", "Cooled in UppASD, the model ends in a spiral with a period of about 12 Å, 1.00 meV per spin below this order. In that state the Ni–Ni pairs at 5.37 Å that are parallel in this order have a mean cosine of −0.93, and the Ni–Ni pairs at 6.96 Å that are parallel in this order have a mean cosine of +0.18.", "In a classical Monte Carlo (UppASD) the cooled state orders at 2.1 K, against 7.0 K in mean field. Since that state isn't the collinear order that was calculated, neither of its temperatures is given as a value.", "The remaining notes are on the crystal's structure and ground state.", "The magnetic order is undecided, since the lowest states are too close to rank with confidence.", "A distortion to a lower symmetry shifts atoms by up to 0.05 Å, which is averaged out in the structure that is given."]}, "run_times": {"this_property": ["r²SCAN single point, 11 runs (spin-polarised): from 12 s (16 atoms, 81 k-points) to 4.3 min (32 atoms, 30 k-points) on 16 vCPUs, summing to 15 min.", "UppASD, classical Heisenberg Monte Carlo temperature scan with the model's ground state (4 spins and 28 couplings per cell, supercells of some thousands of spins): 45 s on 16 vCPUs (AMD EPYC).", "Together these used 4.2 vCPU-hours."]}}